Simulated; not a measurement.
{"formula": "VN3S2Br2", "space_group": "P-1", "property": "relaxed structure and formation energy", "method": {"name": "r²SCAN+rVV10", "program": "dft", "known_error": "On crystals of molecules or chains in our tests, it missed measured formation enthalpies by 0.07 eV per atom and volumes by 3% on average. Its competing phases and elements may have used any of our builds. Put on one zero, their energies agreed within 0.13 meV per atom in nine of ten, but about one magnetic run in fifty ended in another state."}, "notes": ["The hull is built from a list of measured and predicted phases of these elements, in the same method. Most of those were relaxed by a learned potential and then loosely by DFT, which in a few left the potential's cell as it was.", "In our tests the cohesive energies of 22 transition metals missed by 0.4 eV per atom on average, and a compound carries its elements' errors in proportion.", "A label such as N1 counts that element's sites, in the structure's order.", "Our list of phases has no other structure of this formula, so none was compared."], "caution": "Some of these results are doubtful; see the notes after them.", "values": {"formation_energy_eV_per_atom": -0.225, "energy_above_hull_meV_per_atom": 321, "cohesive_energy_eV_per_atom": 3.78, "band_gap_eV": 0.79, "gap_is_direct": false, "least_direct_gap_eV": 0.85, "density_g_per_cm3": 3.23, "volume_Å3_per_atom": 20.35, "magnetic_order": "none", "dimensions_of_bonding": 1, "is_polar": false, "nearest_neighbours_Å": {"N–S": 1.58, "V–N": 1.72, "V–Br": 2.41}, "neighbours": {"V": "3 N (1 at 1.72, 1 at 1.80 and 1 at 2.31 Å, the nearest two 98° apart) and 3 Br (1 at 2.41, 1 at 2.57 and 1 at 2.67 Å) [VN₃Br₃ octahedron, uneven bonds, angles 76 to 103°]", "N1": "2 S at 1.58 and 1.60 Å (130° apart)", "N2": "1 S at 1.59 Å and 2 V at 1.80 and 2.31 Å", "N3": "1 S at 1.58 Å and 1 V at 1.72 Å (S–N–V 137°)", "S1 and S2": "2 N at 1.58 to 1.60 Å (110 to 113° apart)", "Br1": "1 V at 2.41 Å", "Br2": "2 V at 2.57 and 2.67 Å (103° apart)"}, "shortest_distances_of_other_pairs_Å": {"V–V": 3.25}, "lowest_mixture_of_other_formulas": [{"formula": "N2", "space_group": "P4_2/mnm", "share_of_atoms": 0.375, "formation_energy_eV_per_atom": -0.047, "structure_is_from": "the Materials Project"}, {"formula": "V4S9Br4", "space_group": "P4/nmm", "share_of_atoms": 0.266, "formation_energy_eV_per_atom": -0.895, "structure_is_from": "the Materials Project"}, {"formula": "VBr3", "space_group": "R-3", "share_of_atoms": 0.25, "formation_energy_eV_per_atom": -1.164, "structure_is_by_analogy": true}, {"formula": "S", "share_of_atoms": 0.109}], "energy_above_that_mixture_meV_per_atom": 321}, "structure": {"cell": {"a": 5.922, "b": 7.405, "c": 7.967, "alpha": 89.14, "beta": 80.05, "gamma": 71.31}, "sites": [["V", "2i", 0.2425, 0.4891, 0.3634], ["N", "2i", 0.0553, 0.1491, 0.8671], ["N", "2i", 0.0751, 0.3762, 0.61], ["N", "2i", 0.3426, 0.5953, 0.1852], ["S", "2i", 0.2216, 0.2052, 0.7124], ["S", "2i", 0.2298, 0.7609, 0.0669], ["Br", "2i", 0.2676, 0.1939, 0.2255], ["Br", "2i", 0.3284, 0.7177, 0.5638]], "relaxed_in": "r²SCAN+rVV10", "before_relaxation": {"source": "a calculated one from the Materials Project", "space_group": "P-1", "cell": {"a": 6.057, "b": 7.868, "c": 8.307, "alpha": 87.87, "beta": 80.34, "gamma": 71.96}, "sites": [["V", "2i", 0.2405, 0.4967, 0.3652], ["N", "2i", 0.0555, 0.1503, 0.8524], ["N", "2i", 0.0706, 0.3753, 0.6057], ["N", "2i", 0.3337, 0.6056, 0.194], ["S", "2i", 0.2133, 0.209, 0.7021], ["S", "2i", 0.2215, 0.7664, 0.0821], ["Br", "2i", 0.2638, 0.2221, 0.2306], ["Br", "2i", 0.3365, 0.7006, 0.5633]]}}, "notes_on_the_results": {"notes": ["DFT reaches this structure both by itself and after a learned potential has taken the relaxation's first steps. No distortion of lower symmetry was looked for, except any that an order of spins or orbitals brings, so the crystal may be unstable against one.", "Through its 3 N and 3 Br, V shares edges with 2 V. That count leaves out S.", "The strongest bonds, judged by their lengths, form chains, and the shortest contact between those is N–N at 3.18 Å.", "The formation energy is relative to bcc V, N₂ molecules, orthorhombic S₈ and solid Br₂.", "No lower state came from starting with parallel or opposed spins.", "The band gap is indirect, from a point near k = (0.23, 0.53, 0.19) to a point near k = (0.58, 0.37, 0.19). The least direct gap lies at a point near k = (0.2, 0.53, 0.02). Here k is in the reciprocal axes of the conventional cell.", "At its size, the gap in r²SCAN+rVV10 is typically 20 to 40% too narrow, by our tests, and can be under half the real one."]}, "run_times": {"relaxation_and_ground_state": ["r²SCAN+rVV10 single point, 7 runs (16 atoms): from 6 s (48 k-points, light settings) to 13 s (144 k-points) on 16 vCPUs (AMD EPYC), summing to 70 s.", "r²SCAN+rVV10 relaxation, 5 runs (16 atoms): from 10 s (60 k-points, 2 steps) to 36 s (60 k-points, 13 steps) on 16 vCPUs (AMD EPYC), summing to 80 s.", "r²SCAN+rVV10 single point with band energies, 2 runs (16 atoms, 80 k-points): 11 s (bands at 68 k-points) and 17 s (bands at 240 k-points) on 16 vCPUs (AMD EPYC).", "Together these used 47 vCPU-minutes."]}}